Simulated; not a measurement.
{"film": "amorphous InGaZnO₄", "defect": "one H in an oxygen vacancy", "method": "Plane-wave PAW DFT in VASP 6.6.1, with the potentials In_d, Ga_d_GW, Zn, O and H, at 450 eV, in a periodic amorphous cell of about 72 metal atoms, made self-consistent at the one k-point (¼, ¼, ¼). Each run begins with a rough one in PBEsol, which in a charged cell gives a BRMIX warning, as it starts from neutral atoms. Every run is a single point at a structure that r²SCAN relaxed in our DFT code, in a cell that a learned potential had quenched. A defect's structure is a minimum from a search about one site. It needn't be the lowest there, nor its charge the stable one. The cell has one defect for about 100 O, and a uniform background cancels any charge. Its O are matched to the perfect film's by the least movement, which also names any vacant site, and a distance from the defect is from the nearest of that site and its H. r²SCAN and LAK are meta-GGAs, and HSE06 is a screened hybrid. A hyperfine coupling, as ESR or ENDOR sees it, is between the cell's one unpaired electron and a nucleus, with the atoms at rest, scalar relativity and no spin–orbit coupling. It has an isotropic (Fermi contact) part and a dipolar one, and its principal values include both. The core's polarisation is included for O, and left out for the metals. The nuclear g-factors are 5.586 for ¹H, −0.758 for ¹⁷O, 1.231 for ¹¹⁵In, 1.344 for ⁶⁹Ga and 0.350 for ⁶⁷Zn, from PySCF's table. An atom's spin is that within its own sphere, so the atoms' spins add up to less than one, and H's small sphere holds only about 37% of a neutral H atom's. The spread is the share of the atoms over which the spin lies, by the participation ratio of their spins' sizes. The pattern's standard deviation is that in field of all the ESR lines together, resolved splittings included, from the couplings of all the cell's In, Ga and H, taken as those isotopes, over all directions, at a g of 2 and in a much greater field. It isn't one line's width, and where one nucleus gives most of it, ESR may see separate lines. In, Ga and Zn count as bonded to O within 2.65, 2.35 and 2.5 Å, and to H within 2.45, 2.2 and 2.25, and H to O within 1.3.", "film's_making": "The film is modelled by 8 cubic, periodic and stoichiometric cells of 168 atoms, with no surface and no hydrogen of their own. A learned potential cooled each from a melt, at 10 K/ps from 1,900 to 700 K, at no pressure. r²SCAN relaxed the cells to zero pressure, though a cube keeps a shear stress of about 1 GPa, and aged them: it put a vacancy (neutral, and +2) or a proton at each O, or a hydride beside each metal atom, relaxed, undid that and relaxed again, and kept any form that was over 0.04 eV lower with no O–O or metal–metal bond. A wider search can still find lower ones. A sputtered or ALD film isn't made so, and its structure may differ.", "known_errors": "Such a form is almost never the stable one, and many sites have none. Of about 2,100, 99% lay over the mean of the two neighbouring charges in HSE06, and a neutral H atom by 1.7 to 3.2 eV. In eight small radicals in r²SCAN, each element's largest principal values were on average within 3% of those of PySCF with all electrons. In another, whose spin lies in a p orbital of O, r²SCAN's isotropic part there was 50% too large, and HSE06's 4%. At a Zn with spin in its d shell, the core's term that is left out can exceed the isotropic coupling. In six defects' cells in r²SCAN, four k-points moved the largest isotropic coupling by at most 3%, though in three the gap closed, so a larger cell, which wasn't tried, might not hold the electron so. LAK's and HSE06's values are at r²SCAN's structure, and would differ at their own. No second code has repeated a film.", "lab_check": "Against the largest principal values at ten nuclei, of interstitial Zn in ZnSe, H in CaF₂, muonium in MgO and the radicals ZnH, GaO and InO, HSE06's median miss was 5%, with eight within 30%, which passes our bars of 15% and three quarters. r²SCAN's was 5%, and LAK's 6%. But the only Ga and In among them, in GaO and InO, were 46 and 68% too small in HSE06, 30 and 44% in r²SCAN, and 10 and 12% in LAK. We found no measured coupling of a vacancy, or in a film.", "series": "Hyperfine couplings: single H atoms in oxygen vacancies in amorphous InGaZnO₄", "cell": {"name": "cell 1, site 157", "atoms_with_no_defect": "In24 Ga24 Zn24 O96", "side_Å": 12.93, "film's_density_g/cm³": 5.84}, "charge": "0", "hydrogen_is": "H on metal", "metals_about_the_vacant_site_in_the_perfect_film": "GaZn2", "atoms_within_4_Å_of_the_defect_or_described_below,_by_their_numbers_in_this_cell,_xyz_in_Å": "the vacant site: -0.05 -0.32 0.26; H 167: 0.00 0.00 0.00; Ga 47: -0.72 0.12 -1.49; Zn 64: 1.57 -1.17 -0.09; Zn 62: -0.12 1.55 1.32; O 91: -2.46 -0.89 0.48; O 87: 0.58 1.00 -2.41; O 146: 2.72 0.30 -0.23; O 123: -0.85 -1.60 -2.11; Ga 26: 0.68 -2.50 1.87; O 106: 0.94 2.66 0.15; O 138: -0.86 0.49 2.90; Zn 58: -1.89 -1.10 2.35; O 139: -1.92 2.11 0.69; Zn 48: 1.97 1.79 -1.29; O 107: -2.40 0.80 -1.75; Ga 34: -3.06 0.79 -0.02; O 99: -1.11 -2.83 2.05; In 5: -2.33 -2.57 -0.77; O 95: 2.09 -2.59 -1.31; O 124: 1.68 1.62 2.62; Zn 54: 1.02 0.13 3.68; O 148: 1.31 -1.75 3.42; Zn 60: 3.21 1.28 1.45; O 132: -0.84 -4.04 -0.93; In 18: 0.85 -5.59 2.45; O 82: 1.52 -3.98 1.25", "about_this_form": ["This form is a minimum in r²SCAN, but not in HSE06. Relaxing it in HSE06 in our DFT code led to another structure, with a move of 0.8 Å and a formation energy about 0.2 eV lower. All values here, HSE06's included, are at r²SCAN's structure.", "A wider search in r²SCAN has since found a lower form at this site and charge."], "electrons": "one more than O²⁻, OH⁻, H⁻ and H₂ need", "spin's_spread": {"r²SCAN": 0.047, "LAK": 0.045, "HSE06": 0.042}, "atom_with_the_most_spin_in_its_sphere": {"r²SCAN": "Ga 26", "LAK": "Ga 26", "HSE06": "Ga 26"}, "nuclei,_which_are_any_H_and_the_atoms_with_the_most_spin_or_contact_density": [{"nucleus": "¹H of atom 167", "neighbours_(and_how_many_O_each_metal_has)": "Ga at 1.66 Å (3 O), Zn at 1.96 Å (2 O), Zn at 2.04 Å (4 O); nearest O at 2.66 and 2.67 Å", "spin_in_s,_p_and_d": {"r²SCAN": "0.014 0.002 0.000", "LAK": "0.012 0.002 0.000", "HSE06": "0.012 0.002 0.000"}, "isotropic_coupling_MHz": {"r²SCAN": 55.2, "LAK": 49.1, "HSE06": 48.4}, "principal_values_MHz": {"r²SCAN": [49.1, 49.9, 66.4], "LAK": [43.0, 43.8, 60.6], "HSE06": [41.9, 43.0, 60.4]}}, {"nucleus": "⁶⁹Ga of atom 26", "neighbours": "O at 1.81, 1.83 and 1.83 Å; nearest metal Zn at 2.54 Å", "from_the_defect_Å": 2.81, "in_the_perfect_film": "O at 1.83, 1.84, 1.85 and 1.87 Å; nearest metal Zn at 2.94 Å", "moved_from_there_Å": 2.05, "spin_in_s,_p_and_d": {"r²SCAN": "0.047 0.091 0.020", "LAK": "0.050 0.094 0.019", "HSE06": "0.051 0.099 0.021"}, "isotropic_coupling_MHz": {"r²SCAN": 865, "LAK": 895, "HSE06": 932}, "principal_values_MHz": {"r²SCAN": [798, 800, 998], "LAK": [822, 824, 1038], "HSE06": [861, 863, 1073]}}, {"nucleus": "⁶⁷Zn of atom 64", "neighbours": "O at 1.87 and 1.95 Å; H at 1.96 Å; nearest metal Ga at 2.54 Å", "from_the_defect_Å": 1.85, "in_the_perfect_film": "O at 1.89, 1.89 and 1.93 Å; nearest metal Ga at 2.88 Å", "moved_from_there_Å": 0.16, "spin_in_s,_p_and_d": {"r²SCAN": "0.068 0.069 0.012", "LAK": "0.072 0.074 0.009", "HSE06": "0.073 0.071 0.011"}, "isotropic_coupling_MHz": {"r²SCAN": 308, "LAK": 310, "HSE06": 321}, "principal_values_MHz": {"r²SCAN": [293, 298, 334], "LAK": [294, 299, 338], "HSE06": [306, 310, 348]}}, {"nucleus": "¹⁷O of atom 148", "neighbours_(and_how_many_O_each_metal_has)": "Ga at 1.83 Å (3 O), Ga at 1.92 Å (5 O), Zn at 1.92 Å (4 O)", "from_the_defect_Å": 3.72, "in_the_perfect_film": "Ga at 1.84 Å (4 O), Ga at 1.90 Å (5 O), Zn at 1.95 Å (4 O)", "moved_from_there_Å": 0.1, "spin_in_s,_p_and_d": {"r²SCAN": "0.004 0.075 0.000", "LAK": "0.004 0.076 0.000", "HSE06": "0.004 0.071 0.000"}, "isotropic_coupling_MHz": {"r²SCAN": -35.3, "LAK": -38.5, "HSE06": -33.6}, "principal_values_MHz": {"r²SCAN": [-20.0, -20.5, -65.5], "LAK": [-24.0, -24.3, -67.2], "HSE06": [-18.8, -19.4, -62.6]}}, {"nucleus": "¹⁷O of atom 82", "neighbours_(and_how_many_O_each_metal_has)": "Ga at 1.81 Å (3 O), Zn at 2.01 Å (4 O), In at 2.11 Å (5 O)", "from_the_defect_Å": 4.11, "in_the_perfect_film": "Ga at 1.86 Å (4 O), Zn at 1.95 Å (4 O), In at 2.10 Å (5 O)", "moved_from_there_Å": 0.5, "spin_in_s,_p_and_d": {"r²SCAN": "0.005 0.070 0.000", "LAK": "0.005 0.070 0.000", "HSE06": "0.005 0.067 0.000"}, "isotropic_coupling_MHz": {"r²SCAN": -39.1, "LAK": -43.0, "HSE06": -38.9}, "principal_values_MHz": {"r²SCAN": [-24.9, -25.3, -67.2], "LAK": [-29.5, -30.0, -69.5], "HSE06": [-25.0, -25.4, -66.4]}}, {"nucleus": "⁶⁹Ga of atom 47", "neighbours": "O at 1.82, 1.83 and 1.83 Å; H at 1.66 Å; nearest metal Ga at 2.84 Å", "from_the_defect_Å": 1.66, "in_the_perfect_film": "O at 1.83, 1.83, 1.85 and 1.86 Å; nearest metal Ga at 2.83 Å", "moved_from_there_Å": 0.09, "spin_in_s,_p_and_d": {"r²SCAN": "0.011 0.019 0.003", "LAK": "0.011 0.019 0.002", "HSE06": "0.011 0.019 0.003"}, "isotropic_coupling_MHz": {"r²SCAN": 205, "LAK": 193, "HSE06": 195}, "principal_values_MHz": {"r²SCAN": [193, 193, 231], "LAK": [181, 181, 218], "HSE06": [183, 183, 220]}}, {"nucleus": "¹¹⁵In of atom 18", "neighbours": "O at 2.07, 2.09, 2.11, 2.12 and 2.30 Å; nearest metal Zn at 3.02 Å", "from_the_defect_Å": 5.78, "in_the_perfect_film": "O at 2.08, 2.09, 2.10, 2.16 and 2.31 Å; nearest metal Zn at 2.97 Å", "moved_from_there_Å": 0.37, "spin_in_s,_p_and_d": {"r²SCAN": "0.001 0.002 0.002", "LAK": "0.001 0.002 0.002", "HSE06": "0.001 0.002 0.002"}, "isotropic_coupling_MHz": {"r²SCAN": 36.3, "LAK": 34.5, "HSE06": 29.7}, "principal_values_MHz": {"r²SCAN": [32.6, 33.4, 43.0], "LAK": [30.7, 31.3, 41.3], "HSE06": [26.2, 26.5, 36.4]}}], "ESR_pattern's_standard_deviation_mT": {"whole": {"r²SCAN": 36.0, "LAK": 37.0, "HSE06": 38.4}, "without_the_nucleus_that_adds_most": {"r²SCAN": 9.3, "LAK": 8.7, "HSE06": 8.6}}, "run_times": ["r²SCAN single point with spin, and hyperfine couplings, in VASP (168 atoms): 1,217 s on 16 vCPUs (Intel Xeon).", "LAK single point with spin, and hyperfine couplings, in VASP (168 atoms): 3,037 s on 16 vCPUs (AMD EPYC).", "HSE06 single point with spin, and hyperfine couplings, in VASP (168 atoms): 3,830 s on 32 vCPUs (Intel Xeon)."]}